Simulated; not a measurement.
{"material": "amorphous SiO₂/largely crystalline HfO₂ with an oxide layer of 75% Cs and 25% Ga", "family": "dipole layers between amorphous silica and largely crystalline hafnia", "design": {"dopant": "Ga", "codopant": "Cs", "share": 75}, "added_cations_1e14_per_cm2": {"Cs": 5.44, "Ga": 1.81}, "method": "Learned potentials made this structure. NEP89 quenched the two films, and PET-MAD relaxed them, and then, with every mass set to 25 u, melted the middle of the stack at 5000 K, held it at 3200 K for 4.5 ps, cooled it to 1400 K in 9 ps and then to 100 K, and relaxed it. r²SCAN at 500 eV (PAW, Γ point, dipole correction) then relaxed it for up to 12 steps, towards 0.12 eV/Å. Atoms tagged 0 stayed where the potentials put them, and those tagged 2 moved as one body. The undoped stacks' and crystalline oxides' values were calculated beforehand in the DFT code, with the same PAW files. A threshold shift is the vacuum step of a blank, which is the same stack with a layer of HfO₂, less this stack's.", "check_against_measurements": "This method missed its check: for six elements, differences between mean shifts were 0.32 V off, where 0.25 was allowed and predicting no change gives 0.44. That supports a large change's direction, and not its size. The other quantities are unchecked. No measured shift was compared for Cs. No measured shift was compared for Ga.", "limits": "There is no silicon channel, gate metal or fixed charge, and the layer was put at the interface by hand. The potentials have no explicit long-range electrostatics. PET-MAD's energies favour large dipoles more than r²SCAN's do, so it probably exaggerates differences between layers. The slab's free faces can set its gap. The melt's height is fixed by an assumed volume for each oxide, which the added thickness mostly repeats.", "note": "This is one small glass. Its step scatters from glass to glass by 0.6 to 1.2 V, depending on the layer, so only the mean of many is a prediction. A state's shares are as the DFT code divides it among the atoms, and another division would give other shares.", "zero_of_the_shifts": "The blank only adds HfO₂ to HfO₂, which should shift nothing, yet its vacuum step lies 0.26 ± 0.05 V from that of the stack with no layer, for an unknown cause. So the zero of these shifts is unsure by about that much, and those from the blank were mostly more negative than the measured ones.", "threshold_shift_of_all_cells_V": {"mean": -1.679, "standard_error": 0.126, "cells": 123, "mean_from_the_stack_with_no_layer": -1.419}, "r2SCAN": {"vacuum_step_hafnia_less_silica_eV": 1.58, "slab_gap_eV": 2.559, "highest_filled_state_shares": {"Si": 0.0, "O": 0.94, "Hf": 0.04, "Cs": 0.0, "Ga": 0.01}, "lowest_empty_state_shares": {"Si": 0.27, "O": 0.71, "Hf": 0.0, "Cs": 0.03, "Ga": 0.0}, "threshold_shift_V": -3.088, "largest_force_left_eV_per_angstrom": 0.08, "dopants": {"Cs": {"effective_coordination_number": 6.24, "oxygen_bond_angstrom": 3.101, "share_of_its_oxygens_on_Si": 0.67, "share_of_its_oxygens_on_Hf": 0.33}, "Ga": {"effective_coordination_number": 3.88, "oxygen_bond_angstrom": 1.852, "share_of_its_oxygens_on_Si": 0.14, "share_of_its_oxygens_on_Hf": 0.71}}, "Si_O_Si_bridges": 46, "oxygens_on_one_Si": 4, "O_O_bonds": 0}, "structure_from_the_learned_potentials": {"cell_angstrom": [10.5, 10.5, 30.0], "elements": "Si O O O O O O Si O Si O O Si O Si Si O O O O O O O Si O Si Si Si O Si O O Si O Si O O O Si Si O O O O O O Si Si O O O O O O Si Si O O O O O Si Si O O O O Si O Si O Si O Hf Hf O Hf Hf Hf O O Hf Hf O O Hf Hf O Hf O O O O O O O Hf O Hf Hf O O O Hf O O O O O O Hf O O Hf O O O Hf O O O Hf O O O Hf O Hf O O O O O O O Hf Hf O Hf Hf O O O O Cs O Cs O O Ga O Cs Cs O O Ga Cs Cs", "tags": "00010101010100010110011010101001110000010110100111100011001011001011111012222121222122121121212221111221221122111111122222211221112121211221211111111111111111", "positions_angstrom": [[4.192, 7.309, 6.29], [10.113, 2.678, 6.965], [5.676, 0.878, 5.168], [4.63, 4.268, 12.107], [7.445, 2.252, 6.673], [4.36, 7.756, 12.926], [2.158, 2.069, 6.444], [5.56, 8.146, 12.032], [2.629, 6.923, 6.062], [1.464, 2.332, 12.467], [1.363, 6.406, 8.39], [2.684, 5.752, 10.683], [7.486, 5.762, 8.624], [6.693, 7.176, 8.511], [5.198, 10.013, 5.986], [8.528, 0.278, 9.812], [8.448, 8.192, 6.423], [7.75, 5.42, 10.161], [8.971, 7.694, 11.156], [10.499, 6.681, 6.022], [5.989, 3.708, 5.3], [3.764, 3.344, 9.99], [10.271, 9.298, 12.846], [3.377, 1.341, 7.24], [5.041, 0.353, 15.87], [1.363, 6.176, 6.762], [9.807, 0.233, 13.623], [5.959, 2.256, 6.05], [5.702, 1.693, 12.523], [1.162, 3.162, 7.126], [6.44, 9.789, 7.008], [8.857, 5.352, 12.509], [1.319, 6.407, 10.089], [9.888, 10.188, 10.519], [8.837, 1.728, 7.27], [5.156, 6.067, 5.93], [8.263, 9.516, 8.826], [6.666, 4.734, 7.67], [5.213, 7.354, 9.128], [0.039, 5.245, 12.453], [4.788, 8.552, 5.383], [4.973, 3.153, 14.559], [4.966, 5.802, 9.74], [4.737, 2.256, 7.15], [7.29, 0.635, 10.738], [1.644, 3.34, 8.681], [6.424, 5.077, 6.076], [6.867, 0.546, 12.311], [0.568, 1.23, 13.242], [3.017, 2.354, 13.011], [0.672, 3.721, 12.648], [8.926, 6.031, 7.94], [8.643, 1.626, 8.878], [3.774, 10.405, 6.656], [4.626, 2.86, 13.028], [8.086, 6.337, 11.471], [4.245, 7.67, 7.887], [7.83, 5.786, 5.575], [5.201, 8.362, 10.378], [1.404, 4.589, 6.439], [0.608, 6.238, 13.512], [10.188, 8.746, 11.306], [8.938, 6.659, 6.43], [8.978, 0.225, 6.658], [9.779, 0.011, 15.205], [2.813, 1.052, 8.737], [0.189, 5.509, 10.79], [2.499, 2.404, 9.667], [1.621, 1.901, 10.9], [4.039, 4.832, 10.673], [6.299, 9.552, 12.541], [8.029, 9.513, 7.216], [7.586, 1.808, 18.258], [9.526, 1.555, 24.406], [4.278, 9.388, 23.305], [0.779, 7.949, 24.829], [6.026, 1.553, 24.406], [0.481, 3.028, 19.327], [9.526, 6.804, 24.405], [4.321, 9.555, 21.221], [2.528, 8.271, 23.012], [7.775, 9.391, 23.308], [2.527, 6.801, 24.402], [4.302, 4.302, 21.086], [0.773, 5.508, 24.772], [0.777, 4.137, 23.303], [9.718, 5.791, 20.672], [7.772, 5.511, 24.778], [2.499, 10.444, 20.615], [9.24, 2.251, 20.396], [7.778, 2.703, 24.832], [0.722, 9.556, 21.24], [6.027, 3.023, 23.017], [4.775, 2.822, 17.357], [7.778, 7.952, 24.832], [4.276, 7.949, 24.831], [7.775, 4.141, 23.306], [2.43, 3.774, 19.126], [7.737, 8.809, 19.135], [5.772, 0.436, 20.685], [7.728, 9.896, 20.976], [2.527, 3.021, 23.011], [4.274, 2.7, 24.831], [4.244, 8.009, 19.153], [7.772, 0.262, 24.781], [9.515, 0.302, 22.821], [7.542, 1.85, 15.724], [7.617, 9.4, 17.11], [0.779, 2.699, 24.83], [2.522, 0.297, 22.82], [2.555, 5.568, 20.489], [3.173, 6.376, 18.701], [8.895, 7.316, 19.682], [4.441, 3.114, 19.26], [1.066, 1.291, 20.122], [4.144, 6.834, 20.954], [9.368, 10.111, 18.839], [0.777, 9.387, 23.304], [9.525, 8.276, 23.017], [6.022, 0.3, 22.82], [0.773, 0.258, 24.773], [4.276, 4.138, 23.304], [2.523, 5.547, 22.819], [2.714, 9.295, 19.074], [6.05, 4.554, 19.072], [6.027, 6.801, 24.405], [6.021, 5.55, 22.819], [5.87, 5.737, 20.721], [10.338, 2.179, 17.589], [0.949, 6.717, 20.456], [4.277, 0.258, 24.776], [0.744, 4.252, 21.14], [6.028, 8.274, 23.017], [3.928, 1.342, 20.089], [9.514, 5.551, 22.82], [7.743, 3.311, 19.456], [9.741, 0.334, 20.649], [9.526, 3.025, 23.017], [2.527, 1.552, 24.403], [8.797, 0.942, 16.942], [4.276, 5.507, 24.775], [6.742, 6.96, 12.107], [7.753, 4.728, 21.156], [9.502, 4.522, 19.072], [5.309, 5.655, 16.094], [8.326, 0.689, 13.064], [0.71, 7.85, 17.773], [0.985, 7.993, 10.557], [6.197, 2.337, 20.397], [5.726, 2.049, 15.94], [5.834, 9.904, 18.981], [2.834, 9.309, 14.552], [8.651, 7.578, 14.749], [4.777, 8.176, 17.198], [6.261, 7.377, 19.598], [5.749, 9.698, 17.015], [1.932, 3.591, 15.824], [1.045, 9.404, 7.858]]}, "structure_after_r2SCAN": {"cell_angstrom": [10.5, 10.5, 30.0], "elements": "Si O O O O O O Si O Si O O Si O Si Si O O O O O O O Si O Si Si Si O Si O O Si O Si O O O Si Si O O O O O O Si Si O O O O O O Si Si O O O O O Si Si O O O O Si O Si O Si O Hf Hf O Hf Hf Hf O O Hf Hf O O Hf Hf O Hf O O O O O O O Hf O Hf Hf O O O Hf O O O O O O Hf O O Hf O O O Hf O O O Hf O O O Hf O Hf O O O O O O O Hf Hf O Hf Hf O O O O Cs O Cs O O Ga O Cs Cs O O Ga Cs Cs", "tags": "00010101010100010110011010101001110000010110100111100011001011001011111012222121222122121121212221111221221122111111122222211221112121211221211111111111111111", "positions_angstrom": [[4.192, 7.309, 6.29], [10.113, 2.678, 6.965], [5.676, 0.878, 5.168], [4.634, 4.307, 12.028], [7.445, 2.252, 6.673], [4.317, 7.745, 12.86], [2.158, 2.069, 6.444], [5.528, 8.174, 12.006], [2.629, 6.923, 6.062], [1.42, 2.338, 12.428], [1.363, 6.406, 8.39], [2.662, 5.758, 10.653], [7.486, 5.762, 8.624], [6.693, 7.176, 8.511], [5.198, 10.013, 5.986], [8.499, 0.282, 9.817], [8.448, 8.192, 6.423], [7.723, 5.404, 10.155], [8.942, 7.684, 11.092], [10.499, 6.681, 6.022], [5.989, 3.708, 5.3], [3.752, 3.351, 9.949], [10.209, 9.289, 12.823], [3.377, 1.341, 7.24], [4.793, 0.52, 15.541], [1.363, 6.176, 6.762], [9.752, 0.248, 13.558], [5.959, 2.256, 6.05], [5.652, 1.73, 12.438], [1.162, 3.162, 7.126], [6.44, 9.789, 7.008], [8.834, 5.362, 12.479], [1.292, 6.404, 10.086], [9.863, 10.183, 10.507], [8.837, 1.728, 7.27], [5.156, 6.067, 5.93], [8.263, 9.516, 8.826], [6.666, 4.734, 7.67], [5.213, 7.354, 9.128], [0.008, 5.248, 12.386], [4.788, 8.552, 5.383], [4.921, 3.317, 14.438], [4.94, 5.807, 9.689], [4.737, 2.256, 7.15], [7.214, 0.614, 10.68], [1.644, 3.34, 8.681], [6.424, 5.077, 6.076], [6.812, 0.579, 12.272], [0.534, 1.222, 13.186], [2.984, 2.406, 12.906], [0.602, 3.717, 12.584], [8.926, 6.031, 7.94], [8.643, 1.626, 8.878], [3.774, 10.405, 6.656], [4.593, 2.91, 12.954], [8.053, 6.344, 11.454], [4.245, 7.67, 7.887], [7.83, 5.786, 5.575], [5.189, 8.385, 10.348], [1.404, 4.589, 6.439], [0.64, 6.296, 13.343], [10.15, 8.735, 11.295], [8.938, 6.659, 6.43], [8.978, 0.225, 6.658], [9.657, 0.032, 15.127], [2.813, 1.052, 8.737], [0.15, 5.478, 10.712], [2.49, 2.401, 9.667], [1.57, 1.894, 10.86], [4.018, 4.846, 10.629], [6.257, 9.576, 12.515], [8.029, 9.513, 7.216], [7.246, 2.108, 17.823], [9.13, 1.797, 24.057], [3.882, 9.63, 22.956], [0.383, 8.191, 24.48], [5.631, 1.795, 24.058], [0.118, 3.258, 19.001], [9.13, 7.046, 24.056], [3.926, 9.754, 20.858], [2.132, 8.514, 22.664], [7.38, 9.633, 22.959], [2.132, 7.043, 24.053], [3.923, 4.535, 20.748], [0.378, 5.75, 24.423], [0.381, 4.38, 22.954], [9.334, 6.004, 20.331], [7.376, 5.753, 24.429], [2.101, 10.672, 20.281], [8.855, 2.483, 20.045], [7.382, 2.945, 24.483], [0.326, 9.788, 20.887], [5.631, 3.266, 22.668], [4.491, 2.921, 17.114], [7.382, 8.194, 24.484], [3.88, 8.191, 24.482], [7.38, 4.383, 22.957], [2.067, 3.989, 18.789], [7.356, 8.997, 18.821], [5.382, 0.638, 20.352], [7.348, 10.106, 20.646], [2.131, 3.263, 22.662], [3.879, 2.942, 24.482], [3.844, 8.245, 18.839], [7.376, 0.504, 24.432], [9.119, 0.544, 22.472], [7.348, 1.864, 15.342], [7.261, 9.445, 16.799], [0.384, 2.942, 24.481], [2.127, 0.539, 22.471], [2.163, 5.799, 20.142], [2.753, 6.623, 18.359], [8.52, 7.509, 19.313], [4.072, 3.314, 18.976], [0.672, 1.52, 19.789], [3.75, 7.058, 20.603], [8.961, 10.371, 18.505], [0.382, 9.63, 22.955], [9.13, 8.518, 22.668], [5.626, 0.542, 22.472], [0.378, 0.5, 24.424], [3.881, 4.38, 22.955], [2.128, 5.789, 22.47], [2.332, 9.551, 18.72], [5.669, 4.78, 18.739], [5.631, 7.043, 24.056], [5.625, 5.792, 22.47], [5.488, 5.963, 20.385], [10.058, 2.398, 17.244], [0.558, 6.94, 20.125], [3.882, 0.5, 24.427], [0.355, 4.479, 20.784], [5.632, 8.516, 22.668], [3.548, 1.562, 19.807], [9.119, 5.793, 22.471], [7.366, 3.544, 19.114], [9.348, 0.576, 20.336], [9.131, 3.267, 22.668], [2.131, 1.794, 24.055], [8.574, 1.113, 16.703], [3.881, 5.749, 24.426], [6.712, 6.987, 12.063], [7.369, 4.96, 20.806], [9.124, 4.741, 18.713], [5.122, 5.854, 15.897], [8.315, 0.716, 12.923], [0.343, 8.101, 17.483], [0.952, 7.988, 10.542], [5.845, 2.528, 20.036], [5.584, 2.155, 15.803], [5.472, 10.128, 18.632], [2.647, 9.252, 14.451], [8.418, 7.629, 14.716], [4.36, 8.364, 16.872], [5.87, 7.6, 19.263], [5.419, 9.824, 16.688], [1.847, 3.768, 15.683], [1.04, 9.412, 7.926]]}, "run_times": ["melt and quench of 2 cells with the learned potential PET-MAD, 64 runs (158 atoms): 3,193 to 6,081 s each on 4 vCPUs (AMD EPYC).", "r²SCAN relaxation, 125 runs (158 atoms): 126 to 1,366 s each on 16 vCPUs (AMD EPYC, Intel Xeon).", "HSE06 single point, 4 runs (158 atoms): 643 to 978 s each on 16 vCPUs (AMD EPYC, Intel Xeon)."]}